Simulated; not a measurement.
{"formula": "YVO4", "space_group": "I4_1/amd", "property": "surface energy and band edges", "of": {"face": "(1 1 0)", "termination": "2 O, with YV at 0.93 Å beneath it as cut"}, "method": {"name": "r²SCAN on a slab, with HSE06 for the band edges that are marked so", "program": "dft", "known_error": "In our tests on ten faces, ionisation energies were on average 0.4 eV off in HSE06 and 0.8 in r²SCAN, and up to 1.1 and 1.7 too low (MgO), and seven faces' affinities 0.3 and 0.4 eV off on average, and up to 0.9 and 1.2; the surface energy is untested."}, "notes": ["The band edges are the crystal's own, and leave out the face's states in the gap.", "The cut breaks 12.6 Y–O (2.30 Å) bonds per nm², for the two new faces together.", "The slab is bare and stoichiometric. A learned potential (PET-OMat) chose its cut and starting positions, from which r²SCAN relaxed it, with its middle held. A reconstruction may have been missed.", "The remaining notes are on the crystal's structure and ground state.", "In our tests on thirteen oxides of pentavalent V, the gap in r²SCAN was from 13% narrower than the measured one to 30% wider, and more often wider."], "caution": "The crystal's structure or ground state is in some doubt; see the notes after the results.", "values": {"surface_energy_J_per_m2": 0.91, "ionisation_energy_eV": 8.14, "electron_affinity_eV": 4.8, "ionisation_energy_hse06_eV": 8.89, "electron_affinity_hse06_eV": 4.4, "gap_at_face_eV": 3.01, "filled_surface_states_above_valence_top_eV": 0.33, "tensile_surface_stress_averaged_over_directions_N_per_m": 1.7, "outer_atoms_move_out_from_slab_middle_A": {"O": 0.04}}, "structure": {"origin_choice": 2, "cell": {"a": 7.129, "c": 6.284}, "sites": [["Y", "4a", 0, 0.75, 0.125], ["V", "4b", 0, 0.25, 0.375], ["O", "16h", 0, 0.066, 0.2014]], "relaxed_in": "r²SCAN", "starting_structure": "a measured one from the Crystallography Open Database", "slab": {"atoms": 48, "thickness_A": 20.2, "surface_cell": {"a": 5.94, "b": 5.94, "gamma": 116.1}}}, "ground_state": {"method": "r²SCAN", "program": "dft", "energy_above_hull_meV_per_atom": 0, "magnetic_order": "none"}, "notes_on_the_results": {"notes": ["The remaining notes are on the crystal's structure and ground state.", "Only estimates put some other structures of this formula higher, so one may still be lower. They rest on stored DFT results in the DFT code's r²SCAN and the DFT code's r²SCAN+rVV10, shifted by a fit to the scale of the DFT code's r²SCAN. Only the shift depends on structures that a learned potential relaxed."]}, "run_times": {"this_property": ["The learned potential PET-OMat, first guess at the structure, which DFT may not use (12 atoms): 12 s on 4 vCPUs (Intel Xeon).", "The learned potential PET-OMat, screening and relaxations of candidate slabs, 3 runs (at most 128 atoms): from 72 s (1 face) to 9.0 min (13 faces) on 16 vCPUs (Intel Xeon), summing to 11 min.", "r²SCAN relaxation in a fixed cell, 6 runs (9 k-points, cell with vacuum): from 28 s (36 atoms, 5 steps) to 86 s (36 atoms, 8 steps) on 16 vCPUs, summing to 5.3 min.", "r²SCAN single point, 7 runs: from 8 s (12 atoms, 84 k-points) to 53 s (36 atoms, 12 k-points, cell with vacuum) on 4 vCPUs, summing to 2.6 min.", "r²SCAN single point, 5 runs (cell with vacuum): from 11 s (36 atoms, 16 k-points) to 60 s (60 atoms, 16 k-points) on 16 vCPUs (AMD EPYC), summing to 2.8 min.", "r²SCAN single point with band energies, 3 runs (cell with vacuum): from 51 s (48 atoms, 16 k-points, bands at 38 k-points) to 2.0 min (60 atoms, 16 k-points, bands at 24 k-points) on 16 vCPUs, summing to 4.0 min.", "r²SCAN single point with band energies, 2 runs (12 atoms, bands at 1 k-point): 5 s (32 k-points) and 6 s (45 k-points) on 4 vCPUs.", "HSE06 single point with band energies (12 atoms, 32 k-points, bands at 1 k-point): 14 s on 16 vCPUs (AMD EPYC).", "HSE06 single point, 3 runs (36 atoms, cell with vacuum): from 4.3 min (4 k-points) to 11 min (9 k-points) on 16 vCPUs, summing to 20 min.", "Together these used 12 vCPU-hours.", "These runs were for 3 cuts of its faces together."]}}